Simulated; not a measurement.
{"formula": "Na2SnF6", "space_group": "P4_2/mnm", "property": "large polarons", "method": {"name": "r²SCAN, by Fröhlich's model and Feynman's solution of it, from the band masses, the Born charges and the vibrations at Γ", "program": "dft", "known_error": "In our tests on six simple semiconductors and halides, the electrons' coupling lay within 20% of the value that follows from measurements in five (listed by Devreese, arXiv:cond-mat/0004497) and was half of it in CuCl (whose measured phonon we took from memory), and holes, edges of d or f bands and compounds of Pb, Bi or Po weren't tested."}, "notes": ["Spin–orbit coupling is left out. Where an edge is made of the levels of Sn, other than s levels, it can change that carrier's mass severalfold, and the other values change with the mass.", "Masses are in electron masses, at the polar phonons' energy from each band edge, and α is the Fröhlich coupling. The model leaves out short-range forces, which can trap a carrier whatever its α.", "The remaining notes are on the crystal's structure and ground state.", "The gap of a halide in r²SCAN is typically 25 to 35% too narrow, by our tests."], "caution": "Some of these results are doubtful; see the notes after them.", "values": {"electron_frohlich_coupling": 4.47, "electron_polaron_binding_meV": 212, "electron_polaron_mass_m_e": 2.1, "hole_frohlich_coupling": 12.9, "hole_polaron_binding_meV": null, "hole_polaron_mass_m_e": null, "mean_longitudinal_polar_phonon_meV": 44}, "structure": {"cell": {"a": 5.043, "c": 10.069}, "sites": [["Na", "4e", 0, 0, 0.3363], ["Sn", "2a", 0, 0, 0], ["F", "4f", 0.2772, 0.2772, 0], ["F", "8j", 0.3135, 0.3135, 0.3549]], "relaxed_in": "r²SCAN", "starting_structure": "a calculated one from the Materials Project"}, "ground_state": {"method": "r²SCAN", "program": "dft", "energy_above_hull_meV_per_atom": 0, "magnetic_order": "none"}, "notes_on_the_results": {"notes": ["ε∞ is 1.90 and ε₀ is 4.41, and 1/ε∞ − 1/ε₀, as a mean over directions, is 0.299. The longitudinal polar modes that screen most lie between 23 and 75 meV. One mean stands for them only roughly.", "Electrons, at Γ: the conductivity mass is 0.69, and α uses ⟨√m⟩² = 0.69. Summed over the polar modes, α is 4.47, and with a mean phonon of 44 meV the length √(ħ/2mω) is 11.1 Å. The polaron is bound by 212 meV, and its mass is 2.1.", "Holes, at Γ: the conductivity mass is 5.8, and α uses ⟨√m⟩² = 5.8. Summed over the polar modes, α is 12.94, and with a mean phonon of 45 meV the length √(ħ/2mω) is 3.8 Å. The polaron is bound by 919 meV, and its mass is 2400. The polaron's binding and mass count as no value, since so strongly coupled a carrier may well trap itself and hop, which a large polaron's model doesn't describe."]}, "run_times": {"this_property": ["r²SCAN DFPT Γ-point phonons, permittivity and Born charges with their ground state (18 atoms, 75 k-points, further k-points of its own for the field's response): 1.8 min on 4 vCPUs (Intel Xeon 6975P-C).", "r²SCAN single point with band energies (18 atoms, 75 k-points, bands at 49 k-points): 22 s on 4 vCPUs (Intel Xeon Platinum 8488C).", "Together these used 8.5 vCPU-minutes."]}}